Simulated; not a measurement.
{"formula": "Ba2SrAl2Ge2", "space_group": "Immm", "property": "plasma frequency and Fermi velocity", "method": {"name": "r²SCAN", "program": "The DFT code and BoltzTraP2 26.3.1", "known_error": "In our tests on 28 metals, its plasma frequencies missed the measured ones by 13% in the median and were mostly too high, most of all in the magnets Fe and FeSn, at 1.7 and 2.6 times the measured."}, "notes": ["BoltzTraP2 interpolated the bands from 484 irreducible k-points. The sums over the Fermi surface are at 300 K, without spin–orbit coupling. The plasma frequency is Drude's, unscreened. All electrons are taken to have one mean free path λ, which isn't calculated. Correlations that make electrons heavier are left out."], "values": {"plasma_frequency_eV": 2.11, "rms_fermi_velocity_1e5_m_per_s": 4.14, "resistivity_times_mean_free_path_1e-16_ohm_m2": 46.8, "lowest_plasma_frequency_eV": 0.63, "highest_plasma_frequency_eV": 2.92, "resistivity_times_mean_free_path_along_best_axis_1e-16_ohm_m2": 25.1, "resistivity_times_mean_free_path_along_worst_axis_1e-16_ohm_m2": 478}, "structure": {"cell": {"a": 4.301, "b": 4.997, "c": 20.025}, "sites": [["Ba", "4i", 0, 0, 0.1835], ["Sr", "2b", 0, 0.5, 0.5], ["Al", "4j", 0.5, 0, 0.4367], ["Ge", "4i", 0, 0, 0.3672]], "relaxed_in": "r²SCAN", "starting_structure": "a calculated one from the Open Quantum Materials Database"}, "ground_state": {"method": "r²SCAN", "program": "dft", "energy_above_hull_meV_per_atom": 3, "magnetic_order": "none"}, "notes_on_the_results": {"notes": ["The plasma frequency is 2.92 eV along a, 2.10 along b and 0.63 along c, with a root mean square of 2.11. On their own k-mesh, these sums have 0.30 states per eV and atom at the Fermi level.", "The resistivity times λ is 25.1 × 10⁻¹⁶ Ω m² along a, 45.3 along b and 478 along c, with a harmonic mean of 46.8."]}, "run_times": {"this_property": ["r²SCAN single point with band energies (7 atoms, 200 k-points, bands at 73 k-points): 20 s on 4 vCPUs (AMD EPYC).", "r²SCAN single point with band energies, 4 runs (7 atoms, 200 k-points): from 11 s (bands at 192 k-points) to 15 s (bands at 320 k-points) on 16 vCPUs (AMD EPYC), summing to 52 s.", "BoltzTraP2, band interpolation and Boltzmann transport, 3 runs (7 atoms, 3 bands): from 3 s (73 irreducible k-points) to 3 s (484 irreducible k-points) on 4 vCPUs (AMD EPYC), summing to 9 s.", "Together these used 16 vCPU-minutes."]}}